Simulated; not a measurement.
{"material": "amorphous Ta₂O₅", "defect": "holes trapped by the film itself, singly and as a closed-shell pair", "method": "These results are calculated by density functional theory, in the hybrid HSE06 unless a key names another functional. The film is modelled by 6 periodic cells, with no surface, which were chosen from 8 for a low energy and a wide gap. First the learned potential PET-MAD-S 1.6 quenched them from the melt at about 70 K/ps, with springs to keep hot anions from pairing. r²SCAN then aged each by keeping whichever of over 100 local disturbances lowered it, and r²SCAN+rVV10 relaxed it to zero stress. Plain r²SCAN then relaxed its atoms once more. Each site is one cell, with the deepest trap that was found in it at each charge. A pair can lie elsewhere than a single carrier, or switch several bonds, so U needn't be one trap's. Our plane-wave PAW DFT code relaxed each charge at fixed volume and spin, first in r²SCAN (500 eV) from distorted starts and from the neighbouring charges' structures, and then in HSE06 (450 eV) from the best of those, at Γ. Spin–orbit coupling and zero-point motion are left out. Charged cells have Kumagai and Oba's correction, and vertical levels that of Gake et al., both in our own code, with the film's dielectric constants from perturbation theory in r²SCAN, at Γ in one to three of its cells.", "known_error": "In our tests, mostly on vacancies, H and main-group guests in oxides and nitrides, a site's thermodynamic level in HSE06 moved by 0.05 eV in VASP at the same structures (root mean square), by 0.2 in a cell four times as large, and by 0.2 with 60% more starts, which moved a mean of six sites by 0.1. Most hardly moved, and a few by 1 eV or more. Those starts moved HSE06's vertical levels by 0.4 eV, and formation energies in both HSE06 and r²SCAN by 0.2, apart from two sites in Si₃N₄. Where we compared them, HSE06's gaps of such cells lay from about 1.5 eV under measured ones (SiO₂ and AlN) to about 1 over (Nb₂O₅), so whether a level near an edge is in a real film's gap isn't settled.", "check_against_measurements": "In HSE06, eleven vertical levels in amorphous oxides were 0.9 eV from measured absorption, photoemission and detrapping energies (root mean square), which misses our bar of 0.6, though an absorption also has the attraction that these leave out. The error in a change was 1.2 eV, against 2.1 for predicting none. HSE06's thermodynamic levels in two silicate glasses failed against redox potentials in melts: under 80% of pairs were in order, and changes were worse than predicting none. A melt compensates each charge and these cells don't, and the errors follow the defect's charge, by about 1 eV for each unit.", "definitions": "A level is the Fermi level at which two relaxed charges are equal in energy, whatever barrier lies between them. A vertical level keeps the atoms of its first charge, and has no attraction between electron and hole. Each method's edges are its own highest filled and lowest empty levels of the same cell with nothing added. They can be tail states, and they and the film's own traps can lie on the miscoordinated atoms that a fast quench leaves. U is the level at which a charge gains an electron less that at which it loses one. A carrier counts as spread if under about half of it lies in a sphere of 15 atoms' volume. So small a cell can't hold a shallow, hydrogen-like state. A state with no unpaired electron is spin-restricted. Each method has its own state of each charge, which is the lowest that it found, except that one with a spread carrier has to be 0.7 eV lower to count. Charges that weren't tried can be lower, as the film itself can trap further carriers. A bond is any contact within 0.45 Å of the covalent radii's sum that no third atom bridges at over 80°. An atom's spin or share is that in its Voronoi cell.", "charges_tried": ["+2", "+1", "0"], "site": "4 of 6", "the_host_cells_atoms_by_number_of_bonds_in_r2scan": {"O": {"2": 60, "3": 15}, "Ta": {"4": 1, "5": 14, "6": 14, "7": 1}}, "structure_before_relaxing_made_from_the_r2scan_host": {"lattice_angstrom": [[11.385, -0.149, 0.019], [-0.15, 11.592, -0.033], [0.018, -0.032, 11.585]], "positions_angstrom": {"O1": [10.08, 2.67, 7.03], "O2": [6.6, 0.81, 3.03], "O3": [1.36, 6.99, 7.25], "O4": [3.78, 0.42, 7.86], "O5": [0.48, 7.33, 9.8], "O6": [8.26, 4.22, 11.68], "O7": [0.49, 2.14, 9.58], "O8": [6.89, 9.37, 9.47], "O9": [7.6, 3.61, 7.08], "O10": [2.51, 10.36, 0.51], "O11": [4.69, 9.65, 7.81], "O12": [7.02, 8.35, 1.96], "O13": [11.04, 9.82, 5.12], "O14": [7.84, -1.3, 3.63], "O15": [6.18, 9.3, 5.57], "O16": [6.3, 3.47, 1.63], "O17": [4.39, 12.11, 4.33], "O18": [3.3, 6.65, 11.03], "O19": [7.62, 5.57, 5.23], "O20": [2.9, 8.93, 9.8], "O21": [3.16, 3.26, 3.51], "O22": [10.96, 4.2, 2.57], "O23": [5.86, 11.61, 6.14], "O24": [5.0, 9.76, 3.15], "O25": [5.49, 5.91, 6.39], "O26": [0.71, 3.21, 4.6], "O27": [2.99, 5.38, 8.45], "O28": [10.39, 6.23, 0.28], "O29": [1.05, 8.03, 0.74], "O30": [7.23, 1.32, 10.94], "O31": [9.91, 0.61, 10.91], "O32": [1.83, 5.92, 3.08], "O33": [3.13, 7.97, 2.15], "O34": [2.7, 1.44, 5.53], "O35": [10.83, 11.57, 8.2], "O36": [8.93, 3.02, 9.53], "O37": [5.44, 6.15, 1.56], "O38": [9.92, 4.56, 5.12], "O39": [10.57, 9.06, 7.38], "O40": [4.81, 8.71, 12.05], "O41": [4.74, -0.13, -0.85], "O42": [8.76, 2.34, 4.22], "O43": [1.4, 4.73, 10.34], "O44": [5.26, 4.44, 10.68], "O45": [5.44, 7.28, 4.06], "O46": [7.19, 8.03, 7.38], "O47": [10.53, 6.99, 5.65], "O48": [8.61, 5.39, 2.57], "O49": [8.7, 2.24, 1.59], "O50": [7.46, 10.57, 0.38], "O51": [10.63, 3.26, 0.09], "O52": [1.69, 3.47, 1.33], "O53": [5.51, 6.9, 9.08], "O54": [4.97, 2.94, 6.67], "O55": [10.93, 4.89, 8.23], "O56": [8.29, 5.77, 8.56], "O57": [1.56, 8.15, 4.63], "O58": [6.59, 11.63, 8.61], "O59": [1.82, 9.71, 7.11], "O60": [1.99, 11.42, 9.68], "O61": [3.05, 2.33, 10.8], "O62": [9.18, 7.98, 10.01], "O63": [1.12, 0.97, 0.16], "O64": [9.67, 8.7, 1.1], "O65": [7.14, 6.5, 11.04], "O66": [0.72, 9.73, 2.76], "O67": [3.63, 1.03, 1.75], "O68": [6.24, 3.42, 4.28], "O69": [1.26, 0.86, 3.19], "O70": [10.63, 0.6, 5.22], "O71": [8.32, 10.63, 6.8], "O72": [10.82, 6.96, 3.08], "O73": [11.19, 9.85, 10.6], "O74": [8.25, 7.74, 4.51], "O75": [9.77, 11.05, 2.4], "Ta76": [10.14, 10.75, 6.67], "Ta77": [4.39, 1.2, 6.33], "Ta78": [9.17, 4.08, 8.09], "Ta79": [6.02, 10.81, 4.24], "Ta80": [3.07, 0.58, 0.01], "Ta81": [1.41, 4.15, 3.03], "Ta82": [7.3, 2.46, 2.95], "Ta83": [11.18, 10.98, 3.55], "Ta84": [1.27, 3.03, 11.06], "Ta85": [6.26, 4.25, 5.96], "Ta86": [4.24, 5.78, 9.75], "Ta87": [8.92, 2.14, 11.29], "Ta88": [6.42, 4.98, 0.48], "Ta89": [9.8, 4.78, 1.17], "Ta90": [3.02, 1.44, 3.56], "Ta91": [6.43, 11.18, 10.41], "Ta92": [1.08, 5.91, 8.8], "Ta93": [5.16, 7.96, 2.25], "Ta94": [10.33, 2.7, 5.2], "Ta95": [8.29, 9.75, 1.81], "Ta96": [1.19, 7.81, 2.8], "Ta97": [0.49, 8.29, 6.22], "Ta98": [10.72, 8.1, 11.14], "Ta99": [2.96, 10.22, 8.42], "Ta100": [6.54, 9.98, 7.49], "Ta101": [7.51, 7.32, 9.38], "Ta102": [2.94, 8.55, 11.71], "Ta103": [0.22, 0.26, 10.04], "Ta104": [6.63, 7.31, 5.51], "Ta105": [9.4, 6.22, 4.26]}}, "gap_in_hse06_ev": 5.05, "gap_in_r2scan_ev": 3.94, "levels": [{"charges": "+2/+1", "above_valence_edge_in_hse06_ev": 2.11, "below_conduction_edge_in_hse06_ev": 2.94, "above_valence_edge_in_r2scan_ev": 1.21}, {"charges": "+1/0", "above_valence_edge_in_hse06_ev": 0.98, "below_conduction_edge_in_hse06_ev": 4.07, "above_valence_edge_in_r2scan_ev": 0.29}, {"charges": "+2/0", "above_valence_edge_in_hse06_ev": 1.54, "below_conduction_edge_in_hse06_ev": 3.51, "above_valence_edge_in_r2scan_ev": 0.75}], "vertical_levels": [{"from_charge": "+1", "to_charge": "0", "above_valence_edge_in_hse06_ev": 2.8, "below_conduction_edge_in_hse06_ev": 2.25}], "u_by_charge_in_hse06_ev": {"+1": -1.13}, "states_in_hse06": [{"charge": "+2", "unpaired_electrons": 0, "carriers": "bound", "lowest_of_the_charges_tried_at_fermi_levels": "below 1.54 eV", "correction_included_in_hse06_ev": 0.25, "new_bonds_between_anions": ["O47–O72 at 1.45 Å"], "trapped_pairs": [{"what": "two holes, in a new bond", "mainly_on": [{"atom": "O47", "bonds": "O at 1.45, Ta at 2.06, Ta at 2.20 Å"}, {"atom": "O72", "bonds": "O at 1.45, Ta at 2.20, Ta at 2.21 Å"}]}], "other_minima": [{"uncorrected_energy_over_this_in_hse06_ev": 0.44, "unpaired_electrons": 0}], "unpaired_electrons_tried_in_either_method": [0], "starts": {"HSE06": 2, "r²SCAN": 11}, "largest_force_ev_per_angstrom": 0.028, "relaxed_positions_of_atoms_that_moved_over_0.15_angstrom": {"O1": [9.96, 2.53, 7.09], "O3": [1.01, 6.84, 7.07], "O13": [11.17, 9.9, 5.09], "O19": [7.42, 5.44, 4.98], "O21": [3.02, 3.34, 3.51], "O22": [10.77, 4.52, 2.82], "O26": [0.55, 3.28, 4.63], "O27": [2.91, 5.61, 8.4], "O32": [1.72, 6.03, 3.11], "O35": [10.92, 11.4, 8.18], "O38": [9.75, 4.59, 5.52], "O39": [10.52, 8.9, 7.13], "O42": [8.75, 2.49, 4.17], "O47": [10.96, 6.86, 4.84], "O52": [1.43, 3.59, 1.39], "O57": [1.81, 8.35, 4.61], "O59": [1.84, 9.57, 7.16], "O68": [6.14, 3.22, 4.3], "O72": [10.77, 7.28, 3.47], "O74": [8.41, 7.56, 4.81], "Ta81": [1.3, 4.25, 3.1], "Ta93": [5.33, 7.97, 2.23], "Ta96": [1.43, 7.95, 2.8], "Ta97": [0.67, 8.39, 6.14], "Ta105": [9.22, 5.93, 4.24]}}, {"charge": "+1", "unpaired_electrons": 1, "carriers": "bound", "correction_included_in_hse06_ev": 0.06, "atoms_with_most_spin": [{"atom": "O47", "spin": 0.85, "bonds": "Ta at 2.06, Ta at 2.11 Å"}], "other_minima": [{"uncorrected_energy_over_this_in_hse06_ev": 0.13, "unpaired_electrons": 1}, {"uncorrected_energy_over_this_in_hse06_ev": 0.19, "unpaired_electrons": 1}], "unpaired_electrons_tried_in_either_method": [1], "starts": {"HSE06": 6, "r²SCAN": 9}, "largest_force_ev_per_angstrom": 0.01, "relaxed_positions_of_atoms_that_moved_over_0.15_angstrom": {"O3": [1.13, 6.85, 7.11], "O27": [2.96, 5.57, 8.42], "O47": [10.37, 7.04, 5.74], "O55": [10.86, 4.87, 8.37]}}, {"charge": "0", "unpaired_electrons": 0, "lowest_of_the_charges_tried_at_fermi_levels": "above 1.54 eV", "unpaired_electrons_tried_in_either_method": [0], "starts": {"HSE06": 2, "r²SCAN": 3}, "largest_force_ev_per_angstrom": 0.015}]}